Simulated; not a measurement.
{"formula": "KPbCrF6", "space_group": "P-31c", "property": "magnetocrystalline anisotropy and orbital moments", "method": {"name": "r²SCAN with spin–orbit coupling, in the projected form, by second variation", "program": "dft", "known_error": "On insulators with first-row d³ or high-spin d⁵ ions in our tests, it missed the measured anisotropy by up to 0.35 meV per magnetic atom. On eight of those in the DFT code, second variation missed by up to 0.13 meV, which was half of that crystal's measured value, and gave the wrong sign for one with a tiny anisotropy. r²SCAN has no unique form for spins that can tilt. On 60 random magnets with small cells, in the DFT code but with older PAW data and coarser k-meshes, the spin–orbit part in its multicollinear form, which we trust less, differed from the projected form's by a median of 21%, and had the other sign for 6. In the projected form, second variation came within 10% of self-consistent runs for 56 of the 58 of those that had both."}, "notes": ["These values belong to the calculated collinear order, which may well not be the real one, and another order would have others.", "With so heavy an element, second variation can be a third off a self-consistent result.", "The anisotropy is for 0 K, and includes the dipolar energy. We haven't tested the orbital moments against measurements.", "The remaining notes are on the crystal's structure and ground state.", "In our tests on five chlorides and bromides, the gap in r²SCAN with a U was up to 1.5 eV too narrow. We have tested no fluoride, whose gap may be several eV too narrow.", "With spin–orbit coupling a gap in r²SCAN+U is usually too narrow, so it needn't be nearer the real one than the gap without.", "r²SCAN+U can choose the wrong magnetic order, or give one to a crystal that really has none."], "caution": "Some of these results are doubtful; see the notes after them.", "values": {"anisotropy_constant_MJ_per_m3": -0.011, "anisotropy_energy_meV_per_magnetic_atom": -0.0096, "easy_plane_at_right_angles_to": "c", "direction_is_clear_of_the_known_error": false, "spin_magnetisation_T": 0.24, "orbital_moments_μB": {"spins along c": {"Cr": -0.03}, "spins along [1 −1 0]": {"Cr": -0.03}}}, "structure": {"cell": {"a": 6.012, "c": 9.196}, "sites": [["K", "2c", "1/3", "2/3", 0.25], ["Pb", "2b", 0, 0, 0], ["Cr", "2d", "2/3", "1/3", 0.25], ["F", "12i", 0.0804, 0.3942, 0.6311]], "relaxed_in": "r²SCAN+U (U = 1 eV on Cr)", "starting_structure": "a calculated one from the Alexandria database"}, "ground_state": {"method": "r²SCAN+U", "program": "dft", "energy_above_hull_meV_per_atom": 57, "magnetic_order": "ferromagnetic", "kind_of_order_is_decided_in_this_method": false}, "notes_on_the_results": {"notes": ["Spin–orbit coupling is added to the collinear state by second variation. In r²SCAN the spin moments within atomic spheres are Cr 2.41 μB. This calculation leaves out the U, so its moments and gap differ from the ground state's. Without spin–orbit coupling, and on a rough k-mesh, the gap is about 3.2 eV.", "The spins come out lying in the plane at right angles to c. Along c they cost 0.0096 meV per magnetic atom more, so K = −0.0107 MJ/m³. K is less than semilocal functionals usually miss by in an insulator, so which direction is easier isn't settled.", "In meV per magnetic atom, the energy along [1 −1 0] less that along c is made of −0.0100 from spin–orbit coupling in second variation and +0.0004 from the dipolar fields between the atoms (without a sample's shape). Half the change in each element's spin–orbit energy is K +0.0001, Pb −0.0096, Cr −0.0018, F +0.0001. That splits what two elements cause together equally between them, and would add up to the first part if second order were exact.", "Orbital moments are means over a site's atoms, projected on orthogonalised (Löwdin) atomic orbitals, in second variation, and positive where parallel to the atom's spin.", "The anisotropy field 2|K|/M would be 0.111 T, but no field, magnetic hardness or energy product is given as a value, since K's sign isn't settled.", "The dipolar part is summed over the spin density of the run without spin–orbit coupling. It leaves out each atom's field on itself, taking an atom to be all the points that lie nearest to it. With touching spheres as the atoms, it would be +0.0013 meV per magnetic atom, in place of +0.0004.", "In its projected form, r²SCAN sees the spin density only along the direction that is being tested, so a tilt of the spins away from that direction has no exchange field.", "The finest k-mesh has 384 points, with a smearing of 0.05 eV. The directions are compared by their free energies at that smearing. The PAW data and the cutoff, of 627 eV, are the defaults of the DFT code.", "The remaining notes are on the crystal's structure and ground state.", "The magnetic order is undecided, since the lowest states are too close to rank with confidence.", "The gap depends on the order: in r²SCAN+U and on the same k-points, another state, with opposed spins and no net moment, has a gap that is 0.31 eV wider."]}, "run_times": {"this_property": ["r²SCAN single point (18 atoms, 48 k-points, spin-polarised): 15 s on 4 vCPUs (Intel Xeon).", "NumPy and SciPy, dipolar sum over the spin density: 15 s on 4 vCPUs (Intel Xeon).", "r²SCAN single point with force-theorem magnetic anisotropy, continued from the converged state (18 atoms, 48 k-points, 384-point k-mesh for the non-self-consistent bands, spin-polarised): 2.1 min on 4 vCPUs (Intel Xeon).", "Together these used 10 vCPU-minutes."]}}